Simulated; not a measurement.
{"formula": "Gd2GeO5", "space_group": "P2_1/c", "property": "surface energy and band edges", "of": {"face": "(1 0 0)", "termination": "2 O, with Gd at 0.21 Å beneath it as cut"}, "method": {"name": "r²SCAN on a slab", "program": "dft", "known_error": "Magnets with a gap are untested, and on ten faces of other crystals ionisation energies were on average 0.8 eV too low in r²SCAN and 0.4 eV off in HSE06, and up to 1.7 and 1.1 too low."}, "notes": ["The slab was started in the crystal's magnetic order, and no other was tried at the face.", "The band edges are the crystal's own, and leave out the face's states in the gap.", "The moments are sizes, for each element's outermost atoms, however deep those lie. Each is within a sphere whose radius is about 0.4 of its atom's shortest bond, so a change in that bond at the face changes the value by that alone.", "The cut breaks 16.5 Gd–O (2.39 to 2.79 Å) bonds per nm², for the two new faces together.", "The slab's atoms weren't shaken in DFT, so any distortion that orders the orbitals at the face may have been missed. In our tests with a U on six faces whose ions have a choice of orbitals, shaking lowered two surface energies, by 12 and 23%.", "The slab is bare and stoichiometric. A learned potential (PET-OMat, with Tb for Gd) chose its cut and starting positions, from which r²SCAN relaxed it, with its middle held. A reconstruction may have been missed.", "The remaining notes are on the crystal's structure and ground state.", "The gap in r²SCAN is typically 20 to 30% too narrow, by our tests.", "r²SCAN can choose the wrong magnetic order, or give one to a crystal that really has none."], "caution": "The crystal's structure or ground state is in some doubt; see the notes after the results.", "structure": {"cell": {"a": 9.333, "b": 7.087, "c": 6.841, "beta": 104.98}, "sites": [["Gd", "4e", 0.0256, 0.127, 0.2313], ["Gd", "4e", 0.3671, 0.1356, 0.0446], ["Ge", "4e", 0.3018, 0.5911, 0.0232], ["O", "4e", 0.1099, 0.635, 0.9928], ["O", "4e", 0.1105, 0.1171, 0.9332], ["O", "4e", 0.2848, 0.0816, 0.3275], ["O", "4e", 0.3908, 0.7034, 0.494], ["O", "4e", 0.39, 0.0599, 0.7194]], "relaxed_in": "r²SCAN", "starting_structure": "a calculated one from the Materials Project", "slab": {"atoms": 96, "thickness_A": 27.0, "surface_cell": {"a": 6.84, "b": 7.09, "gamma": 90.0}}}, "values": {"surface_energy_J_per_m2": 0.64, "ionisation_energy_eV": 6.23, "electron_affinity_eV": 1.71, "gap_at_face_eV": 4.23, "filled_surface_states_above_valence_top_eV": 0.29, "tensile_surface_stress_averaged_over_directions_N_per_m": 0.9, "outer_atoms_move_out_from_slab_middle_A": {"O": -0.03}, "moment_within_spheres_of_topmost_atoms_μB": {"Gd": 6.82}, "their_moment_within_spheres_in_the_crystal_μB": {"Gd": 6.86}}, "ground_state": {"method": "r²SCAN", "program": "dft", "energy_above_hull_meV_per_atom": 0, "magnetic_order": "antiferromagnetic", "kind_of_order_is_decided_in_this_method": false}, "notes_on_the_results": {"notes": ["A calculation of the band edges in HSE06 failed.", "The remaining notes are on the crystal's structure and ground state.", "The magnetic order is undecided, since the lowest states are too close to rank with confidence."]}, "run_times": {"this_property": ["The learned potential PET-OMat, first guess at the structure, which DFT may not use (32 atoms): 10 s on 4 vCPUs (Intel Xeon).", "The learned potential PET-OMat, screening and relaxations of candidate slabs, 4 runs: from 1.7 min (at most 96 atoms, 1 face) to 11 min (at most 200 atoms, 5 faces) on 16 vCPUs, summing to 25 min.", "r²SCAN relaxation in a fixed cell, 6 runs (spin-polarised, cell with vacuum): from 11 min (64 atoms, 9 k-points, 6 steps) to 58 min (96 atoms, 6 k-points, 8 steps) on 16 vCPUs (AMD EPYC), summing to 2.6 h.", "r²SCAN single point, 12 runs (spin-polarised): from 41 s (32 atoms, 3×3×3 k-mesh) to 13 min (96 atoms, 9 k-points, cell with vacuum) on 16 vCPUs (AMD EPYC), summing to 48 min.", "r²SCAN single point with band energies, 4 runs (spin-polarised): from 43 s (32 atoms, 18 k-points, bands at 1 k-point) to 32 min (96 atoms, 9 k-points, bands at 17 k-points, cell with vacuum) on 16 vCPUs (AMD EPYC), summing to 86 min.", "r²SCAN single point with band energies (32 atoms, 12 k-points, bands at 1 k-point, spin-polarised): 87 s on 4 vCPUs (AMD EPYC).", "HSE06 single point with band energies (32 atoms, 12 k-points, bands at 2 k-points, spin-polarised): 4.8 min on 16 vCPUs (AMD EPYC).", "HSE06 single point, unfinished (64 atoms, 4 k-points, spin-polarised, cell with vacuum): 5.0 h on 16 vCPUs (AMD EPYC).", "HSE06 single point, 2 runs (64 atoms, 4 k-points, spin-polarised, cell with vacuum): 57 to 63 min each on 32 vCPUs (AMD EPYC).", "Together these used 230 vCPU-hours.", "These runs were for 3 cuts of its faces together."]}}